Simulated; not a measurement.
{"formula": "Y2Ir4ZnGa3", "space_group": "P-4m2", "property": "Bader charges", "method": {"name": "r²SCAN, with Bader's analysis of the density", "program": "our DFT code", "known_error": "In our tests on over 100 crystals, our DFT code's and VASP's mean charges of an element differed by 0.01 e in the median, and by about 0.3 e at most, in perchlorates, where our DFT code's match a calculation with all the electrons."}, "notes": ["Sites are numbered by element in the order of the structure's list, and are given only where an element's atoms differ by 0.05 e or more.", "A Bader charge is not an oxidation state: in a salt it's usually smaller, and in an alloy it also counts how the atoms share the space.", "Our own script averages the atoms' charges, and gives any maximum of the density on a bond between two like atoms of a non-metal or metalloid to those atoms.", "Electrons between the atoms, as in an electride, count as an atom's unless the density has a maximum there.", "The values leave out spin–orbit coupling."], "values": {"mean_charges_e": {"Y": 1.88, "Ir": -1.34, "Zn": 0.32, "Ga": 0.43}, "charges_of_unlike_sites_e": {"Ir1": -1.12, "Ir2": -1.12, "Ir3": -1.55}, "mean_basin_volumes_Å3": {"Y": 15.2, "Ir": 23.8, "Zn": 13.2, "Ga": 13.1}}, "structure": {"cell": {"a": 4.196, "c": 10.135}, "sites": [["Y", "2g", 0, 0.5, 0.2373], ["Ir", "1a", 0, 0, 0], ["Ir", "1b", 0.5, 0.5, 0], ["Ir", "2g", 0, 0.5, 0.6339], ["Zn", "1c", 0.5, 0.5, 0.5], ["Ga", "1d", 0, 0, 0.5], ["Ga", "2g", 0, 0.5, 0.8724]], "relaxed_in": "r²SCAN", "starting_structure": "a calculated one from the Alexandria database"}, "ground_state": {"method": "r²SCAN", "program": "our DFT code", "energy_above_hull_meV_per_atom": 23, "magnetic_order": "none"}, "run_times": {"this_property": ["Our DFT code, r²SCAN single point with Bader charges (10 atoms, 486 k-points): 43 s on 4 vCPUs (AMD EPYC)."]}}